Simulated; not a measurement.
{"formula": "Ca4SbAsI2", "space_group": "P2/m", "property": "spin–orbit splittings at the band edges", "method": {"name": "r²SCAN with spin–orbit coupling", "program": "dft", "known_error": "In our tests on 11 semiconductors with no atom heavier than tellurium, r²SCAN's split-off energies were typically 5% under the measured ones (in Carrier and Wei, arXiv:cond-mat/0403409), while its gaps are usually too narrow, and its spin splittings have had only one test against measurement (Sakano et al., arXiv:1205.3005)."}, "notes": ["The bands, and so the gap, were made self-consistent with spin–orbit coupling, with no atom moved.", "The crystal has an inversion, which with time reversal keeps every level twofold, so no band's spins are split.", "Coordinates of k are in the reciprocal axes of the conventional cell.", "The remaining notes are on the crystal's structure and ground state.", "The gap in r²SCAN+rVV10 is typically 20 to 30% too narrow, by our tests."], "caution": "Some of these results are doubtful; see the notes after them.", "values": {"r²SCAN_gap_without_the_coupling_eV": 1.4, "r²SCAN_gap_with_the_coupling_eV": 1.31, "valence_top_at": "Γ", "conduction_bottom_at": "zone-boundary point k = (0.5, 0.5, −0.5)", "valence_spin_splitting_meV": 0, "valence_spin_splitting_coefficient_α_eV_Å": 0, "conduction_spin_splitting_meV": 0, "conduction_spin_splitting_coefficient_α_eV_Å": 0}, "structure": {"cell": {"a": 7.773, "b": 4.474, "c": 7.869, "beta": 109.23}, "sites": [["Ca", "2m", 0.2768, 0, 0.801], ["Ca", "2n", 0.2462, 0.5, 0.2032], ["Sb", "1a", 0, 0, 0], ["As", "1e", 0.5, 0.5, 0], ["I", "1f", 0, 0.5, 0.5], ["I", "1g", 0.5, 0, 0.5]], "relaxed_in": "r²SCAN+rVV10", "starting_structure": "a calculated one from the Alexandria database"}, "ground_state": {"method": "r²SCAN+rVV10", "program": "dft", "energy_above_hull_meV_per_atom": 19, "magnetic_order": "none"}, "notes_on_the_results": {"notes": ["Without the coupling, the valence edge at Γ has three levels within 563 meV. With it, the second pair of levels there lies 269 meV lower than the first, and the third 725 meV lower. The closest fit to one threefold level has a split-off energy of 395 meV. That doesn't count as a value, since levels so far apart may be unrelated, and fit by chance.", "Without the coupling, the conduction edge isn't a threefold level that lies clear of the other bands, so it gets no split-off energy."]}, "run_times": {"this_property": ["r²SCAN single point, 2 runs (8 atoms): 8 s (36 k-points) and 29 s (144 k-points) on 4 vCPUs (Intel Xeon).", "r²SCAN single point with band energies, 2 runs (8 atoms, 36 k-points): 14 s (bands at 19 k-points) and 39 s (bands at 94 k-points) on 4 vCPUs (Intel Xeon).", "r²SCAN+SOC single point with band energies (8 atoms, 36 k-points, with a search for the band edges over many further k-points): 15 s on 16 vCPUs (Intel Xeon).", "Together these used 10 vCPU-minutes."]}}